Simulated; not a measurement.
{"formula": "ZnC2O4", "space_group": "P2_1/c", "property": "Raman spectrum", "method": {"name": "harmonic modes at Γ, from force constants, Born charges and Raman tensors by perturbation theory in r²SCAN, with Placzek's formula for a powder's areas at 532 nm and 300 K, off resonance", "program": "The DFT code, with our own scripts for the modes, their symmetries and their areas", "known_error": "In our tests on 40 insulators, half of 110 measured Raman lines were met within 1.4%, and nine in ten within 7%; the line of largest area was the one that is measured strongest in 8 of 10 crystals (whose spectra we took from memory), and no efficiency was set against a measured one."}, "notes": ["Strongest means of largest area. Widths aren't calculated, and a narrow line may stand taller.", "Only a few kinds of bond are examined in naming a mode's motion, so it may also stretch others.", "The remaining notes are on the crystal's structure and ground state.", "The gap in r²SCAN is typically 20 to 30% too narrow, by our tests."], "structure": {"cell": {"a": 5.331, "b": 5.118, "c": 6.132, "beta": 119.68}, "sites": [["Zn", "2a", 0, 0, 0], ["C", "4e", 0.4554, 0.1182, 0.9101], ["O", "4e", 0.2015, 0.2029, 0.8223], ["O", "4e", 0.3574, 0.7099, 0.6351]], "relaxed_in": "r²SCAN", "starting_structure": "a calculated one from the Materials Project"}, "values": {"lines_allowed_by_symmetry": 18, "strongest_line_cm-1": 1486, "strongest_line_percent_of_area": 37, "strongest_line_efficiency_1e-9_per_cm_per_sr": 150, "total_efficiency_1e-9_per_cm_per_sr": 390, "lines": [{"frequency_cm-1": 92, "symmetry": "Ag", "area_percent_of_strongest": 9, "kinetic_energy_and_motion": "O 89%; turns C₂O₄ groups"}, {"frequency_cm-1": 222, "symmetry": "Bg", "area_percent_of_strongest": 9, "kinetic_energy_and_motion": "O 98%; turns C₂O₄ groups"}, {"frequency_cm-1": 228, "symmetry": "Ag", "area_percent_of_strongest": 11, "kinetic_energy_and_motion": "O 100%; turns C₂O₄ groups"}, {"frequency_cm-1": 236, "symmetry": "Bg", "area_percent_of_strongest": 2, "kinetic_energy_and_motion": "O 89%; turns C₂O₄ groups"}, {"frequency_cm-1": 256, "symmetry": "Bg", "area_percent_of_strongest": 11, "kinetic_energy_and_motion": "O 92%; turns C₂O₄ groups"}, {"frequency_cm-1": 266, "symmetry": "Ag", "area_percent_of_strongest": 17, "kinetic_energy_and_motion": "O 93%; turns C₂O₄ groups"}, {"frequency_cm-1": 531, "symmetry": "Ag", "area_percent_of_strongest": 32, "kinetic_energy_and_motion": "O 90%; bends C₂O₄ groups"}, {"frequency_cm-1": 577, "symmetry": "Bg", "area_percent_of_strongest": 4, "kinetic_energy_and_motion": "O 89%; bends C₂O₄ groups"}, {"frequency_cm-1": 617, "symmetry": "Ag", "area_percent_of_strongest": 4, "kinetic_energy_and_motion": "O 85%; bends C₂O₄ groups"}, {"frequency_cm-1": 622, "symmetry": "Bg", "area_percent_of_strongest": 3, "kinetic_energy_and_motion": "O 84%, C 16%; bends C₂O₄ groups"}, {"frequency_cm-1": 820, "symmetry": "Ag", "area_percent_of_strongest": 14, "kinetic_energy_and_motion": "C 89%; bends C₂O₄ groups"}, {"frequency_cm-1": 825, "symmetry": "Bg", "area_percent_of_strongest": 1, "kinetic_energy_and_motion": "C 87%; bends C₂O₄ groups"}, {"frequency_cm-1": 920, "symmetry": "Bg", "area_percent_of_strongest": 2, "kinetic_energy_and_motion": "O 77%, C 23%; stretches C–C"}, {"frequency_cm-1": 922, "symmetry": "Ag", "area_percent_of_strongest": 11, "kinetic_energy_and_motion": "O 77%, C 23%; stretches C–C"}, {"frequency_cm-1": 1474, "symmetry": "Bg", "area_percent_of_strongest": 35, "kinetic_energy_and_motion": "C 67%, O 33%; stretches C–O symmetrically"}, {"frequency_cm-1": 1486, "symmetry": "Ag", "area_percent_of_strongest": 100, "kinetic_energy_and_motion": "C 67%, O 33%; stretches C–O symmetrically"}, {"frequency_cm-1": 1617, "symmetry": "Ag", "area_percent_of_strongest": 2, "kinetic_energy_and_motion": "C 78%, O 22%; stretches C–O antisymmetrically"}, {"frequency_cm-1": 1635, "symmetry": "Bg", "area_percent_of_strongest": "<1", "kinetic_energy_and_motion": "C 77%, O 23%; stretches C–O antisymmetrically"}], "optical_modes_by_where_symmetry_allows_them": {"Raman": "9Ag + 9Bg", "infrared": "11Au + 10Bu"}, "mean_electronic_permittivity": 3.0}, "ground_state": {"method": "r²SCAN", "program": "dft", "energy_above_hull_meV_per_atom": 81, "magnetic_order": "none"}, "notes_on_the_results": {"notes": ["In the vibration at 1486 cm⁻¹, with the largest move of an atom taken as 0.1 Å, the first-order changes of length include +0.09 Å for C–O (1.25 to 1.26 Å long), −0.20 Å for C–C (1.55 Å long) and −0.03 to −0.01 Å for Zn–O (1.98 to 2.30 Å long, and changing most at 2.30).", "For the three strongest lines, the sites with at least 15% of the kinetic energy are: C (67%), O1 (17%) and O2 (17%) in the Ag line at 1486 cm⁻¹; C (67%) and O1 (21%) in the Bg line at 1474 cm⁻¹; O2 (45%) and O1 (45%) in the Ag line at 531 cm⁻¹. An element's sites are numbered in the structure's order.", "A separate calculation of its harmonic spectrum, by frozen waves, found no imaginary mode at its own wavevectors."]}, "run_times": {"this_property": ["r²SCAN DFPT Γ-point phonons, permittivity and Born charges with their ground state (14 atoms, 72 k-points, further k-points of its own for the field's response): 23 s on 16 vCPUs (AMD EPYC).", "r²SCAN DFPT Raman tensors and χ⁽²⁾ with their ground state (14 atoms, 3×3×3 k-mesh, 4×4×4 k-mesh for the density and further k-points of its own for the field's response): 25 s on 16 vCPUs (AMD EPYC).", "Together these used 13 vCPU-minutes."]}}